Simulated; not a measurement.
{"formula": "Y2TiRh5B2", "space_group": "P4/mbm", "property": "plasma frequency and Fermi velocity", "method": {"name": "r²SCAN", "program": "The DFT code and BoltzTraP2 26.3.1", "known_error": "In our tests on 28 metals, its plasma frequencies missed the measured ones by 13% in the median and were mostly too high, most of all in the magnets Fe and FeSn, at 1.7 and 2.6 times the measured."}, "notes": ["BoltzTraP2 interpolated the bands from 504 irreducible k-points. The sums over the Fermi surface are at 300 K, without spin–orbit coupling. The plasma frequency is Drude's, unscreened. All electrons are taken to have one mean free path λ, which isn't calculated. Correlations that make electrons heavier are left out."], "values": {"plasma_frequency_eV": 3.37, "rms_fermi_velocity_1e5_m_per_s": 4.86, "resistivity_times_mean_free_path_1e-16_ohm_m2": 22.0, "lowest_plasma_frequency_eV": 1.81, "highest_plasma_frequency_eV": 5.25, "resistivity_times_mean_free_path_along_best_axis_1e-16_ohm_m2": 9.38, "resistivity_times_mean_free_path_along_worst_axis_1e-16_ohm_m2": 67.7}, "structure": {"cell": {"a": 9.512, "c": 3.185}, "sites": [["Y", "4g", 0.1754, 0.6754, 0], ["Ti", "2a", 0, 0, 0], ["Rh", "2c", 0, 0.5, 0.5], ["Rh", "8j", 0.0697, 0.2202, 0.5], ["B", "4g", 0.3792, 0.8792, 0]], "relaxed_in": "r²SCAN", "starting_structure": "a calculated one from the Alexandria database"}, "ground_state": {"method": "r²SCAN", "program": "dft", "energy_above_hull_meV_per_atom": 30, "magnetic_order": "none"}, "notes_on_the_results": {"notes": ["The plasma frequency is 1.81 eV in the ab plane and 5.25 along c, with a root mean square of 3.37. On their own k-mesh, these sums have 0.27 states per eV and atom at the Fermi level.", "The resistivity times λ is 67.7 × 10⁻¹⁶ Ω m² in the ab plane and 9.38 along c, with a harmonic mean of 22.0."]}, "run_times": {"this_property": ["r²SCAN single point with band energies, 7 runs (20 atoms, 144 k-points): from 12 s (bands at 42 k-points) to 47 s (bands at 504 k-points) on 16 vCPUs (Intel Xeon), summing to 3.6 min.", "BoltzTraP2, band interpolation and Boltzmann transport, 4 runs (20 atoms, 12 bands): from 4 s (90 irreducible k-points) to 5 s (504 irreducible k-points) on 4 vCPUs (AMD EPYC), summing to 19 s.", "Together these used 60 vCPU-minutes."]}}